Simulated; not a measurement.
{"molecule": "NbHEt4", "what": "How tetraethylhydridoniobium ionises, takes up an electron and breaks into ions, in the gas", "formula": "C8H21Nb", "ligands": {"Et": "ethyl"}, "about": "Each species is calculated as one molecule in vacuum, in its lowest form found. Molecules are chosen to fill series, and some have never been made.", "note": "NbHEt4 has 1 further Nb–H contact at a bonding distance (2.22 Å).", "method": {"program": "PySCF 2.15.1, with density fitting. Our own code converges most of its orbitals, by direct minimisation, moves the atoms, and does some of its sums in a faster order.", "structures": "Relaxed in ωB97X-D3(BJ) and def2-TZVP (def2-SVP on C and H past 12 atoms), with core potentials beyond Kr, and with diffuse s and p functions for an anion. Differences of its forces gave the harmonic vibrations. Hirshfeld's charges and spins rest on spherical, spin-restricted Hartree–Fock atoms in their ground configurations, with fractional fillings.", "search": "A neutral's shapes, conformers and spins were searched with the learned potential OrbMol-v2, and then with DFT. Each ion was relaxed in its likely spins, first in def2-SVP, from the neutral's structure, from forms that the potential proposed and, with up to 8 atoms, from stretched and bent ones. It's the lowest form that any start reached, even if its bonds changed. Other isomers weren't searched for, and may lie lower. For NbEt4⁻, a low form with other bonds that the search had passed over was then tried in ωB97M-V. Whatever its spin, such a further form is given only if, with the shared terms, it's over 0.05 eV below the first in ωB97M-V, and below it in another functional too.", "energies": "Differences of single points on those structures, with all electrons and scalar relativity (X2C), in x2c-TZVPPall with diffuse s, p and d functions (on H, x2c-TZVPall with a diffuse s). Each electronic state is the lowest found in ωB97X-D3(BJ), and the other methods start from it. Open shells are unrestricted, and so is a singlet where that was found to lower it. The main method is ωB97M-V, whose VV10 term is added after convergence, and B2GP-PLYP is a double hybrid. Each species has the spin that is lowest in ωB97M-V, unless all three other functionals put another lower. PBE0, and r²SCAN more so, tend to spread a hole or an extra electron too widely, which makes such ions too stable. An anion counts only if it holds its electron, in ωB97M-V and at its own structure, since the energy of one that doesn't depends on the basis.", "shared_terms": "Every method's value includes the same spin–orbit shift, from two-component X2C with Boettger's screening, in a split-valence basis, with 30% exact and 70% non-collinear Slater exchange, whose spin part is scaled where a transition metal's spin would otherwise change. In tests that scaling itself lowered a state by up to 0.14 eV (2% of an ionisation energy), and which states had it isn't recorded. The shift can also miss much of a degenerate level's lowering, which matters most in small radicals of heavy metals. Adiabatic values and thresholds are for 0 K, with the same unscaled zero-point energies. Vertical ones have none. An affinity is positive where the anion lies below the neutral.", "neutrals_whose_search_was_refined_in_PBE0-D3(BJ)_in_dft": ["NbHEt4", "NbEt4", "C2H5"]}, "checks_against_measurements": ["On 24 measured vertical ionisation energies of transition metals' compounds (d⁰ and d¹⁰ halides and oxides, metallocenes and two carbonyls), ωB97M-V is off by a mean of 0.22 eV (2.3%), which passes the limit of 5% that was set beforehand, as do its trends. It had no case like this one, so this counts as unchecked.", "On 23 measured adiabatic ionisation energies of transition metals' compounds (small oxides, carbonyls, Cp compounds and three monofluorides), ωB97M-V is off by a mean of 0.22 eV (2.9%), which passes the limit of 5% that was set beforehand, as do its trends. It had no case like this one, so this counts as unchecked.", "On 36 measured adiabatic electron affinities of transition metals' compounds (mostly oxides and carbonyls, with only two halides), ωB97M-V is off by a mean of 0.20 eV (9.8%), which passes the limit of 12% that was set beforehand, as do its trends. It had no case like this one, so this counts as unchecked.", "On 14 measured vertical detachment energies (two thirds of them of metal halides' closed-shell anions), ωB97M-V is off by a mean of 0.13 eV (2.7%), but that is too few to judge. It gave no value for 1 more. Its mean signed error is -2.0%, and its largest is 0.22 eV. Its differences between related molecules are 17% off, and 5 of the 5 that are clearly not zero have the right sign. The other methods' mean errors are PBE0-D3(BJ) 11.1% on 14, r²SCAN-D4 15.0% on 14, B2GP-PLYP-D3(BJ) 5.4% on 14, CCSD(T) 1.2% on 14.", "On 16 measured thresholds of dissociative ionisation (of halomethanes, three hydrides and three carbonyls), ωB97M-V is off by a mean of 0.25 eV (2.1%), which passes the limit of 3% that was set beforehand, as do its trends. It had no case like this one, so this counts as unchecked.", "Vertical affinities and the other thresholds have no check of their own."], "check_of_the_search": "120 of these molecules, of up to 25 atoms, were drawn at random and calculated again from other starts, with twice the search. Of 63 main-group ones, 59 kept their ionisation energies and adiabatic affinity within 0.05 eV (about 0.5% of an ionisation energy), and in 1 a value changed by over 0.2 eV or only one search found the ion. Of 57 with a transition metal, 54 kept their ionisation energies and adiabatic affinity within 0.05 eV (about 0.5% of an ionisation energy), and in none a value changed by over 0.2 eV or only one search found the ion.", "check_in_a_second_code": "Psi4 1.11 repeated ωB97M-V's single points for 56 small molecules drawn at random, from its own first guess and with no search for the electronic state. Of 99 adiabatic ionisation energies and affinities, 88 agree within 0.02 eV (about 0.2% of an ionisation energy, or 1% of an affinity), and 9 differ by over 0.1 eV. In 8 of those Psi4's total energies are the higher, as they would be if it stopped in a higher state. The median difference is 0.3 meV. ", "ionisation": {"vertical_ionisation_energy": {"eV": {"ωB97M-V": 8.43, "PBE0-D3(BJ)": 8.16, "r²SCAN-D4": 7.96, "B2GP-PLYP-D3(BJ)": 8.4}, "agreement": "They agree on its sign, and span 0.47 eV (6% of ωB97M-V's).", "of_which_eV": {"spin–orbit": 0.0}}, "adiabatic_ionisation_energy": {"the_ion_is": "rearranged", "eV": {"ωB97M-V": 5.71, "PBE0-D3(BJ)": 5.62, "r²SCAN-D4": 5.76, "B2GP-PLYP-D3(BJ)": 5.79}, "agreement": "They agree on its sign, and span 0.17 eV (3% of ωB97M-V's).", "of_which_eV": {"zero-point": 0.12, "spin–orbit": 0.0}}, "the_ion's_relaxation_from_the_neutral's_structure_in_ωB97M-V_eV": -2.84, "the_orbital_that_is_emptied_in_ωB97M-V": {"percent_on": {"C 2p": 64, "H 1s": 16, "Nb 4d": 13}, "rms_radius_Å": 2.0, "without_that_electron_it_is_a": "doublet"}, "notes": ["NbHEt4⁺ has 1 new Nb–H contact at a bonding distance (2.15 Å) and 1 new C–H contact at a bonding distance (1.12 Å).", "A spectrum is unlikely to show the adiabatic value, since that form is so unlike the neutral, and a barrier may lie between them.", "In the search's def2-SVP, the lowest form with the neutral's bonds is a doublet 2.2 eV higher, which may not be a minimum."]}, "attachment": {"vertical_electron_affinity": {"eV": {"ωB97M-V": 0.07, "PBE0-D3(BJ)": 0.06, "r²SCAN-D4": 0.11, "B2GP-PLYP-D3(BJ)": -0.07}, "agreement": "They disagree on its sign, and span 0.18 eV (257% of ωB97M-V's).", "of_which_eV": {"spin–orbit": 0.0}}, "adiabatic_electron_affinity": {"eV": {"ωB97M-V": 0.94, "PBE0-D3(BJ)": 0.83, "r²SCAN-D4": 0.78, "B2GP-PLYP-D3(BJ)": 0.74}, "agreement": "They agree on its sign, and span 0.20 eV (21% of ωB97M-V's).", "of_which_eV": {"zero-point": 0.17, "spin–orbit": 0.0}}, "anion's_vertical_detachment_energy": {"eV": {"ωB97M-V": 1.31, "PBE0-D3(BJ)": 1.2, "r²SCAN-D4": 1.11, "B2GP-PLYP-D3(BJ)": 1.12}, "agreement": "They agree on its sign, and span 0.20 eV (15% of ωB97M-V's).", "of_which_eV": {"spin–orbit": 0.0}}, "the_ion's_relaxation_from_the_neutral's_structure_in_ωB97M-V_eV": -0.71, "the_extra_electron's_orbital_in_the_relaxed_anion_in_ωB97M-V": {"percent_on": {"Nb 4d": 88, "H 1s": 7}, "rms_radius_Å": 1.6, "without_that_electron_it_is_a": "singlet"}}, "breaking": {"a_threshold_is": "The least energy that an electron has to bring, for two parts at rest in their lowest forms. An ion can appear later than that, since no barrier or rate of breaking is calculated, and attachment happens only at the molecule's resonances, which aren't calculated either. A negative threshold means that the step gives out energy. To break a bond into neutrals or an ion pair, an electron usually has to excite the molecule first, which can take several eV more than the energy given. Only the breaks that are listed were calculated, and another, such as one within a ligand or the loss of H2 or HX, may need less.", "breaks": [{"parts": [{"species": "NbEt4", "name": "tetraethylniobium", "spins": {"NbEt4": "doublet", "NbEt4⁺": "singlet", "NbEt4⁻": "triplet"}, "in_ωB97M-V_eV": {"adiabatic ionisation energy": 5.81, "adiabatic electron affinity, to NbEt4⁻ (rearranged)": 0.69}, "notes": ["NbEt4 has 1 further Nb–H contact at a bonding distance (2.24 Å).", "NbEt4⁻ has 1 stretched or broken Nb–H bond (3.38 Å).", "In ωB97M-V a triplet form of NbEt4⁻ with the neutral's bonds lies 0.09 eV higher at 0 K, and gives an affinity of 0.60 eV."]}, {"species": "H", "name": "hydrogen atom", "spins": {"H": "doublet", "H⁺": "singlet", "H⁻": "singlet"}, "in_ωB97M-V_eV": {"adiabatic ionisation energy": 13.45, "adiabatic electron affinity": 0.76}}], "thresholds": [{"bond dissociation energy at 0 K": "NbHEt4 → NbEt4 + H", "eV": {"ωB97M-V": 2.27, "PBE0-D3(BJ)": 2.24, "r²SCAN-D4": 2.38, "B2GP-PLYP-D3(BJ)": 2.35}, "agreement": "They agree on its sign, and span 0.14 eV (6% of ωB97M-V's).", "of_which_eV": {"zero-point": -0.3, "spin–orbit": 0.0}}, {"dissociative ionisation": "e⁻ + NbHEt4 → NbEt4⁺ + H + 2 e⁻", "eV": {"ωB97M-V": 8.08, "PBE0-D3(BJ)": 7.88, "r²SCAN-D4": 7.92, "B2GP-PLYP-D3(BJ)": 7.96}, "agreement": "They agree on its sign, and span 0.20 eV (2% of ωB97M-V's).", "of_which_eV": {"zero-point": -0.26, "spin–orbit": 0.0}, "dissociation_energy_of_NbHEt4⁺_into_these_in_ωB97M-V_eV": 2.37}, {"dissociative ionisation": "e⁻ + NbHEt4 → NbEt4 + H⁺ + 2 e⁻", "eV": {"ωB97M-V": 15.72, "PBE0-D3(BJ)": 15.87, "r²SCAN-D4": 15.99, "B2GP-PLYP-D3(BJ)": 15.92}, "agreement": "They agree on its sign, and span 0.27 eV (2% of ωB97M-V's).", "of_which_eV": {"zero-point": -0.3, "spin–orbit": 0.0}, "dissociation_energy_of_NbHEt4⁺_into_these_in_ωB97M-V_eV": 10.01}, {"dissociative attachment": "e⁻ + NbHEt4 → NbEt4⁻ (rearranged) + H", "eV": {"ωB97M-V": 1.58, "PBE0-D3(BJ)": 1.53, "r²SCAN-D4": 1.67, "B2GP-PLYP-D3(BJ)": 1.73}, "agreement": "They agree on its sign, and span 0.20 eV (13% of ωB97M-V's).", "of_which_eV": {"zero-point": -0.43, "spin–orbit": 0.0}, "dissociation_energy_of_NbHEt4⁻_into_these_in_ωB97M-V_eV": 2.53}, {"dissociative attachment": "e⁻ + NbHEt4 → NbEt4 + H⁻", "eV": {"ωB97M-V": 1.51, "PBE0-D3(BJ)": 1.65, "r²SCAN-D4": 1.7, "B2GP-PLYP-D3(BJ)": 1.84}, "agreement": "They agree on its sign, and span 0.33 eV (22% of ωB97M-V's).", "of_which_eV": {"zero-point": -0.3, "spin–orbit": 0.0}, "dissociation_energy_of_NbHEt4⁻_into_these_in_ωB97M-V_eV": 2.45}, {"ion pair": "e⁻ + NbHEt4 → NbEt4⁺ + H⁻ + e⁻", "eV": {"ωB97M-V": 7.32, "PBE0-D3(BJ)": 7.3, "r²SCAN-D4": 7.24, "B2GP-PLYP-D3(BJ)": 7.46}, "agreement": "They agree on its sign, and span 0.22 eV (3% of ωB97M-V's).", "of_which_eV": {"zero-point": -0.26, "spin–orbit": 0.0}}]}, {"parts": [{"species": "NbHEt3", "name": "triethylhydridoniobium", "spins": {"NbHEt3": "doublet"}, "notes": ["Its ions weren't calculated here.", "NbHEt3 has 2 further Nb–H contacts at a bonding distance (2.15 Å)."]}, {"species": "C2H5", "name": "ethyl radical", "spins": {"C2H5": "doublet", "C2H5⁺": "singlet", "C2H5⁻": "singlet"}, "in_ωB97M-V_eV": {"adiabatic ionisation energy": 7.99, "adiabatic electron affinity": -0.24}}], "thresholds": [{"bond dissociation energy at 0 K": "NbHEt4 → NbHEt3 + C2H5", "eV": {"ωB97M-V": 1.86, "PBE0-D3(BJ)": 1.84, "r²SCAN-D4": 1.79, "B2GP-PLYP-D3(BJ)": 1.99}, "agreement": "They agree on its sign, and span 0.20 eV (11% of ωB97M-V's).", "of_which_eV": {"zero-point": -0.23, "spin–orbit": 0.0}}, {"dissociative ionisation": "e⁻ + NbHEt4 → NbHEt3 + C2H5⁺ + 2 e⁻", "eV": {"ωB97M-V": 9.85, "PBE0-D3(BJ)": 10.01, "r²SCAN-D4": 10.08, "B2GP-PLYP-D3(BJ)": 10.08}, "agreement": "They agree on its sign, and span 0.23 eV (2% of ωB97M-V's).", "of_which_eV": {"zero-point": -0.19, "spin–orbit": 0.0}, "dissociation_energy_of_NbHEt4⁺_into_these_in_ωB97M-V_eV": 4.14}, {"dissociative attachment": "e⁻ + NbHEt4 → NbHEt3 + C2H5⁻", "eV": {"ωB97M-V": 2.1, "PBE0-D3(BJ)": 2.23, "r²SCAN-D4": 2.23, "B2GP-PLYP-D3(BJ)": 2.33}, "agreement": "They agree on its sign, and span 0.23 eV (11% of ωB97M-V's).", "of_which_eV": {"zero-point": -0.27, "spin–orbit": 0.0}, "dissociation_energy_of_NbHEt4⁻_into_these_in_ωB97M-V_eV": 3.05}]}], "notes": ["Some or all of the channels that give an ion of NbHEt3 are missing here, and they may need much less than those given."]}, "structures": [{"species": "NbHEt4", "spin": "singlet", "in_ωB97X-D3(BJ)": {"parts": [{"part": "Nb", "count": 1, "Hirshfeld_charge_e": 0.67}, {"part": "H", "count": 1, "distances_Å": {"Nb–H": 1.745}, "Hirshfeld_charge_e": -0.13}, {"part": "Et", "count": 2, "distances_Å": {"Nb–C": 2.135}, "Hirshfeld_charge_e": -0.09}, {"part": "Et", "count": 1, "distances_Å": {"Nb–C": 2.176}, "Hirshfeld_charge_e": -0.17}, {"part": "Et", "count": 1, "distances_Å": {"Nb–C": 2.163}, "Hirshfeld_charge_e": -0.17}], "angles_degrees": {"C–Nb–C": [86, 88, 107, 111, 113, 136], "C–Nb–H": [74, 123, 130]}, "zero_point_energy_eV": 7.263, "atoms_Å": "Nb 0.000 0.000 0.000; H -0.097 -1.427 -0.999; C 2.358 -0.943 -0.584; C 1.557 -1.302 0.663; H 2.520 -1.802 -1.247; H 3.320 -0.452 -0.368; H 1.831 -0.194 -1.246; H 2.006 -0.882 1.579; H 1.383 -2.376 0.795; C -1.716 0.268 -1.961; C -2.052 -0.205 -0.549; H -1.830 -0.526 -2.710; H -2.280 1.159 -2.279; H -0.640 0.594 -2.070; H -2.573 -1.169 -0.507; H -2.626 0.554 0.011; C -0.315 3.004 -0.138; C 0.788 1.979 -0.443; H 0.062 4.041 -0.123; H -1.121 2.967 -0.890; H -0.783 2.828 0.847; H 1.621 2.089 0.283; H 1.225 2.158 -1.441; C -1.140 -1.264 2.698; C -0.647 0.035 2.064; H -1.471 -1.129 3.743; H -1.992 -1.680 2.135; H -0.349 -2.031 2.700; H -1.432 0.814 2.113; H 0.219 0.444 2.624"}}, {"species": "NbHEt4⁺", "spin": "doublet", "⟨S²⟩_in_ωB97M-V": 0.75, "starts_relaxed": {"by the learned potential": 36, "by DFT": 4}, "in_ωB97X-D3(BJ)": {"parts": [{"part": "Nb", "count": 1, "Hirshfeld_charge_e": 0.67, "Hirshfeld_spin": 0.79}, {"part": "H", "count": 1, "distances_Å": {"Nb–H": 2.249}, "Hirshfeld_charge_e": 0.06, "Hirshfeld_spin": 0.01}, {"part": "Et", "count": 1, "distances_Å": {"Nb–C": 2.613}, "Hirshfeld_charge_e": 0.16, "Hirshfeld_spin": 0.04}, {"part": "Et", "count": 1, "distances_Å": {"Nb–C": 2.138}, "Hirshfeld_charge_e": -0.01, "Hirshfeld_spin": 0.06}, {"part": "Et", "count": 1, "distances_Å": {"Nb–C": 2.128}, "Hirshfeld_charge_e": 0.04, "Hirshfeld_spin": 0.06}, {"part": "Et", "count": 1, "distances_Å": {"Nb–C": 2.119}, "Hirshfeld_charge_e": 0.07, "Hirshfeld_spin": 0.05}], "angles_degrees": {"C–Nb–C": [83, 98, 104, 116, 120, 122], "C–Nb–H": [25, 81, 83, 121]}, "zero_point_energy_eV": 7.384, "atoms_Å": "Nb 0.000 0.000 0.000; H 1.023 -1.943 -0.489; C 2.929 -1.837 -1.533; C 2.061 -1.576 -0.306; H 2.922 -2.906 -1.790; H 3.971 -1.547 -1.333; H 2.584 -1.273 -2.411; H 2.124 -0.493 -0.028; H 2.404 -2.118 0.586; C -0.290 -0.215 -2.534; C -1.357 -0.617 -1.533; H 0.071 -1.036 -3.169; H -0.576 0.635 -3.170; H 0.670 0.162 -2.042; H -1.528 -1.706 -1.493; H -2.321 -0.114 -1.689; C -0.355 2.421 -0.305; C 1.034 1.853 -0.160; H -0.684 3.052 0.531; H -0.537 2.934 -1.260; H -1.182 1.612 -0.350; H 1.522 2.106 0.793; H 1.702 2.068 -1.005; C -1.366 -0.193 2.021; C -0.026 -0.867 1.933; H -2.205 -0.867 2.242; H -1.399 0.687 2.676; H -1.732 0.207 0.993; H 0.743 -0.475 2.614; H -0.068 -1.966 1.970"}}, {"species": "NbHEt4⁻", "spin": "doublet", "⟨S²⟩_in_ωB97M-V": 0.76, "starts_relaxed": {"by the learned potential": 36, "by DFT": 3}, "in_ωB97X-D3(BJ)": {"parts": [{"part": "Nb", "count": 1, "Hirshfeld_charge_e": 0.58, "Hirshfeld_spin": 0.82}, {"part": "H", "count": 1, "distances_Å": {"Nb–H": 1.796}, "Hirshfeld_charge_e": -0.16, "Hirshfeld_spin": -0.01}, {"part": "Et", "count": 1, "distances_Å": {"Nb–C": 2.179}, "Hirshfeld_charge_e": -0.29, "Hirshfeld_spin": 0.07}, {"part": "Et", "count": 2, "distances_Å": {"Nb–C": 2.231}, "Hirshfeld_charge_e": -0.38, "Hirshfeld_spin": 0.04}, {"part": "Et", "count": 1, "distances_Å": {"Nb–C": 2.222}, "Hirshfeld_charge_e": -0.35, "Hirshfeld_spin": 0.04}], "angles_degrees": {"C–Nb–C": [95, 100, 104, 116, 148], "C–Nb–H": [74, 75, 121, 123]}, "zero_point_energy_eV": 7.097, "atoms_Å": "Nb 0.000 0.000 0.000; H -1.387 1.061 0.419; C 0.095 -0.505 2.550; C 1.039 -1.146 1.535; H -0.693 0.159 2.072; H 0.612 0.166 3.256; H -0.495 -1.235 3.129; H 0.932 -2.243 1.478; H 2.099 -0.897 1.718; C -2.920 -1.447 0.629; C -1.824 -1.216 -0.415; H -3.428 -0.497 0.868; H -3.702 -2.172 0.319; H -2.498 -1.823 1.579; H -1.325 -2.189 -0.649; H -2.284 -0.890 -1.371; C 0.548 3.156 -0.612; C 0.876 2.025 0.369; H 1.125 4.090 -0.444; H -0.523 3.419 -0.550; H 0.737 2.849 -1.656; H 1.963 1.776 0.288; H 0.728 2.383 1.408; C 0.746 -1.509 -2.806; C 0.799 -0.164 -2.067; H 1.127 -1.467 -3.847; H 1.341 -2.280 -2.283; H -0.287 -1.895 -2.856; H 1.828 0.251 -2.105; H 0.169 0.582 -2.601"}}], "run_times": ["ωB97X-D3(BJ) relaxations of a neutral species, with its vibrations, and its single points in four functionals and with spin–orbit coupling, and its ions at that structure, its Hartree–Fock orbitals and its dipole in small fields, in PySCF, 2 runs (29 to 30 atoms): 1,844 to 2,256 s each on 16 vCPUs (AMD EPYC).", "search over the ions' shapes, conformers and spins, with the learned potential OrbMol-v2, 3 runs (7 to 30 atoms): 40 to 452 s each on 4 vCPUs (AMD EPYC).", "ωB97X-D3(BJ) relaxations of a cation, with its vibrations, and its single points in four functionals and with spin–orbit coupling, in PySCF, 2 runs (29 to 30 atoms): 1,665 to 1,803 s each on 16 vCPUs (Intel Xeon).", "ωB97X-D3(BJ) relaxations of an anion, with its vibrations, and its single points in four functionals and with spin–orbit coupling, in PySCF, 2 runs (29 to 30 atoms): 2,743 to 3,668 s each on 16 vCPUs (Intel Xeon).", "ωB97X-D3(BJ) relaxations of an anion, with its vibrations, and its single points in four functionals and with spin–orbit coupling, in PySCF (29 atoms): 1,754 s on 8 vCPUs (AMD EPYC).", "ωB97X-D3(BJ) relaxations of a neutral species, with its vibrations, and its single points in four functionals and with spin–orbit coupling, and its ions at that structure, its Hartree–Fock orbitals and its dipole in small fields, in PySCF, 2 runs (1 to 7 atoms): 6 to 108 s each on 4 vCPUs (AMD EPYC).", "ωB97X-D3(BJ) relaxations of a cation, with its vibrations, and its single points in four functionals and with spin–orbit coupling, in PySCF, 2 runs (1 to 7 atoms): 4 to 83 s each on 4 vCPUs (AMD EPYC).", "ωB97X-D3(BJ) relaxations of an anion, with its vibrations, and its single points in four functionals and with spin–orbit coupling, in PySCF, 2 runs (1 to 7 atoms): 4 to 101 s each on 4 vCPUs (AMD EPYC, Intel Xeon).", "search over shapes, conformers and spins, with the learned potential OrbMol-v2 (23 atoms): 125 s on 4 vCPUs (AMD EPYC).", "ωB97X-D3(BJ) relaxations of a neutral species, with its vibrations, and its single points in four functionals and with spin–orbit coupling, in PySCF (23 atoms): 1,275 s on 8 vCPUs (AMD EPYC)."]}